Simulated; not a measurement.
{"formula": "NaBS2", "space_group": "R-3c", "property": "point defect", "of": {"defect": "interstitial H"}, "method": {"name": "DD-RSH-CAM supercell at one k-point, with the atoms held where r²SCAN left them after a search in PBEsol, and corrected for its size", "program": "VASP 6.6.1, with our DFT code for the band gap and the permittivities, and pydefect 0.10.1 for the correction", "known_error": "Hydrogen's levels were 0.13 eV from measured ones on average in eight semiconductors, though in wide gaps it came out deep where a shallow state is also seen."}, "notes": ["Charges from +1 to −1 were calculated, in a supercell of 48 atoms whose images lie 10.0 Å apart. There, at one mean-value k-point, away from Γ, VASP relaxed twelve defect structures with PBEsol, and then, with r²SCAN, the best at each charge that the defect held. A relaxation stops, often at its first step in the second functional, once it is predicted to gain under 4 meV more in the first or 8 meV in the second, and that gain is counted. One that runs out of steps may have up to 50 meV left. The size correction (after Kumagai and Oba) uses a static permittivity of 7.4 to 9.5 by axis.", "VASP then ran DD-RSH-CAM on four of the defect's structures and on the perfect cell, with the atoms held. Those are the states that were stable in r²SCAN or might become so, and the hybrid hasn't tested any other charge. The valence-band top is the perfect cell's highest level, moved by r²SCAN's step from its k-point to the true top, and the gap of 4.6 eV is DD-RSH-CAM's by our DFT code. DD-RSH-CAM's share of exact exchange falls from 100% at short range to 26% at long range, which is the inverse of the crystal's electronic permittivity, and is half way between at 0.4 Å.", "Only its likeliest places were calculated, so a lower one may have been missed. Only the nearest neighbours are listed, so longer bonds may be left out.", "The remaining notes are on the crystal's structure and ground state.", "The gap in r²SCAN is typically 20 to 30% too narrow, by our tests."], "structure": {"cell": {"a": 15.09, "c": 7.475}, "sites": [["Na", "18e", 0.4624, 0, 0.25], ["B", "18e", 0.1182, 0, 0.25], ["S", "18e", 0.2354, 0, 0.25], ["S", "18e", 0.8764, 0, 0.25]], "relaxed_in": "r²SCAN", "starting_structure": "a measured one from the Crystallography Open Database"}, "values": {"host_band_gap_eV": 4.64, "stable_charges": [1, -1], "transition_levels": [{"charges": "+1/-1", "above_valence_band_eV": 2.15, "below_conduction_band_eV": 2.49}]}, "ground_state": {"method": "r²SCAN", "program": "our DFT code", "energy_above_hull_meV_per_atom": 3, "magnetic_order": "none"}, "notes_on_the_results": {"notes": ["As the Fermi level rises through the gap, the defect's charge goes from +1 to −1. (+1/−1) lies 2.15 eV above the valence-band top and 2.49 eV below the conduction-band bottom. It takes more than one electron at once (negative U), and there the charge 0 lies 0.83 eV higher.", "Counting from the valence-band top, the study from r²SCAN's energies, in HSE06's gap of 3.5 eV, has (+1/−1) at 1.50 eV. That puts (+1/−1) 1.99 eV below HSE06's conduction-band bottom.", "At a charge of +1, it has 1 S at 1.37 Å. At a charge of −1, it has 1 B at 1.20 Å."]}, "run_times": {"this_property": ["Our DFT code, r²SCAN DFPT permittivity and Born charges with their ground state (24 atoms, 32 k-points, further k-points of its own for the field's response): 36 s on 16 vCPUs (AMD EPYC).", "Our DFT code, RPA@r²SCAN dielectric matrix at one q-point with its ground state (24 atoms, 2 k-points, 2,050 empty bands, 150 eV screening cutoff): 2.4 min on 16 vCPUs (Intel Xeon).", "Our DFT code, DD-RSH-CAM single point (24 atoms, 3×3×3 k-mesh): 2.1 min on 16 vCPUs (Intel Xeon).", "Our DFT code, DD-RSH-CAM's screened stand-in single point with band energies (24 atoms, 3×3×3 k-mesh, bands at 2 k-points): 94 s on 16 vCPUs (Intel Xeon).", "Our DFT code, r²SCAN single point (24 atoms, 3×3×3 k-mesh): 10 s on 4 vCPUs (Intel Xeon).", "Our DFT code, HSE06 single point with band energies (24 atoms, 3×3×3 k-mesh, bands at 2 k-points): 94 s on 16 vCPUs (Intel Xeon).", "Our DFT code, r²SCAN single point with band energies (24 atoms, 54 k-points, bands at 4 k-points): 15 s on 4 vCPUs (Intel Xeon).", "Our DFT code, r²SCAN DFPT Γ-point phonons, permittivity and Born charges with their ground state (24 atoms, 32 k-points, further k-points of its own for the field's response): 1.8 min on 16 vCPUs (Intel Xeon).", "pydefect, finite-size charge corrections, 21 runs: 2 to 6 s each on 4 vCPUs (AMD EPYC), summing to 72 s.", "Its runs, timed or not, include those on the perfect crystal, and the semilocal search for the defect's structures."]}}